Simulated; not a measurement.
{"formula": "CsInBr3", "space_group": "P-1", "property": "effective masses", "method": {"name": "r²SCAN+rVV10 without spin–orbit coupling or phonons, as the bare bands' conductivity masses, averaged over each edge's carriers at 300 K", "program": "The DFT code and BoltzTraP2 26.3.1", "known_error": "In our tests against HSE06 with spin–orbit coupling, r²SCAN's mean masses were 8% off for the electrons of 12 semiconductors and 13% off for the holes of nine, which were mostly too light."}, "notes": ["A carrier's mass is the harmonic mean over directions.", "The distance to the next band is the least at one k-point, among the states within 0.1 eV of the edge.", "Spin–orbit coupling on its heavy atoms can change the masses markedly.", "Coordinates of k are in the reciprocal axes of the conventional cell.", "The remaining notes are on the crystal's structure and ground state.", "The gap of a halide in r²SCAN+rVV10 is typically 25 to 35% too narrow, by our tests."], "values": {"electron_mass_mₑ": 1.3, "electron_masses_by_direction_mₑ": {"at 19° from the normal to the ac plane": 0.75, "at 8° from [101]": 1.3, "at 27° from the normal to the bc plane": 7.3}, "electron_density_of_states_mass_mₑ": 1.9, "effective_density_of_conduction_states_at_300_K_per_cm3": 6.7e+19, "conduction_bottom_at": "zone-boundary point k = (0, 0, 0.5)", "distance_to_the_next_conduction_band_eV": 1.15, "hole_mass_mₑ": 2.3, "hole_masses_by_direction_mₑ": {"at 2° from [101]": 0.86, "at 23° from [10−1]": 10, "at 11° from the normal to the ac plane": 23}, "hole_density_of_states_mass_mₑ": 4.8, "effective_density_of_valence_states_at_300_K_per_cm3": 2.7e+20, "valence_top_at": "zone-boundary point k = (0.5, −0.5, 0)", "distance_to_the_next_valence_band_eV": 0.36}, "structure": {"cell": {"a": 6.074, "b": 7.888, "c": 9.103, "alpha": 103.92, "beta": 95.96, "gamma": 100.98}, "sites": [["Cs", "2i", 0.1865, 0.1774, 0.3235], ["In", "2i", 0.3316, 0.3965, 0.8804], ["Br", "2i", 0.0401, 0.7487, 0.0412], ["Br", "2i", 0.2477, 0.5509, 0.6661], ["Br", "2i", 0.384, 0.1023, 0.6961]], "relaxed_in": "r²SCAN+rVV10", "starting_structure": "a calculated one from the Alexandria database"}, "ground_state": {"method": "r²SCAN+rVV10", "program": "dft", "energy_above_hull_meV_per_atom": 32, "magnetic_order": "none"}, "notes_on_the_results": {"notes": ["The remaining notes are on the crystal's structure and ground state.", "Another structure of this formula, one built by analogy with a form of KInBr₃, in space group P-3, lies 23 meV per atom below the crystal."]}, "run_times": {"this_property": ["r²SCAN+rVV10 single point with band energies, 5 runs (10 atoms, 30 k-points): from 11 s (bands at 71 k-points) to 32 s (bands at 320 k-points) on 16 vCPUs, summing to 1.7 min.", "BoltzTraP2, band interpolation and Boltzmann transport (10 atoms, 3 bands, 594 irreducible k-points): 6 s on 4 vCPUs (AMD EPYC).", "Together these used 27 vCPU-minutes."]}}